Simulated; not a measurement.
{"material": "amorphous B₆₂La₂₄Si₇Ti₇ oxide", "family": "silicate glasses and oxynitrides", "design": {"base": "B", "second": "Ti", "second_percent": 7, "third": "Si", "third_percent": 7, "fourth": "La", "fourth_percent": 24, "nitrogen": 0}, "nominal_atomic_percent": {"B": 24.12, "La": 9.34, "O": 61.09, "Si": 2.72, "Ti": 2.72}, "method": "One cell of this glass, which learned potentials quenched from the melt and DFT then relaxed. One cell's values scatter about the glass's. Springs kept the hot anions from pairing. So fast a quench leaves more disorder than a real glass has, and the composition may really crystallise or unmix. VASP then calculated the cells in r²SCAN+rVV10 at one k-point, without spin. A learned potential proposes how the ions follow a strain or a field, and directions in which it slides are pinned. That can leave one cell's modulus a fifth too high. The moduli are Voigt's averages, an upper bound. Neighbours are counted within 1.32 times the cation's usual distance to its three nearest anions, and their means are over the cations. The mean bond length averages each kind of bond's median. The formation energy is from the elements' crystals and molecules, with no correction. The electrons' responses are plain r²SCAN's. The spectrum is of independent electrons on a finer mesh, with the empty bands raised by HSE06's shift. Tauc's line is fitted where α is 30,000 to 200,000 per cm, and no gap is given where it ends well below the cells' lowest transitions. The index is at 633 nm, from ε∞ in a finite field, with that spectrum's dispersion.", "check_against_measurements": {"summary": "Against measurements on dense films and bulk glasses of oxides and oxynitrides, this method's mean error, and its root-mean-square error in a change, were: density 1% low and 5% (45 cases); Young's modulus 18% low and 21% (29 cases); index 1% high and 3% (34 cases); dielectric constant κ 3% low and 37% (76 cases); Tauc gap 13% low and 23% (31 cases, and 1 with no value). Over amorphous materials of all sorts, they were 1% high and 2% for 50 bond lengths, and 1% high and 13% for 53 coordination numbers. No formation energy or thermal conductivity was compared.", "properties": {"density": {"bar": "met", "least_change_taken_as_resolved": "12%"}, "Young's modulus": {"bar": "missed, with an error in a change of 21% (23% among films), against a bar of 11% and 64% for predicting no change", "least_change_taken_as_resolved": "26%"}, "refractive index": {"bar": "missed, with an error in a change of 4.1% among films, against a bar of 3.5% and 19% for predicting no change", "least_change_taken_as_resolved": "7%"}, "dielectric constant κ": {"bar": "missed, with an error in a change of 37% (45% among films), against a bar of 15% and 90% for predicting no change", "least_change_taken_as_resolved": "57%"}, "Tauc gap": {"bar": "missed, with an error in a change of 23%, against a bar of 9% and 39% for predicting no change", "least_change_taken_as_resolved": "26%"}, "mean bond length": {"bar": "missed, with an error in a change of 2.7% among films, against a bar of 2% and 22% for predicting no change", "least_change_taken_as_resolved": "4%"}, "mean coordination number": {"bar": "missed, with an error in a change of 13% (15% among films), against a bar of 10% and 69% for predicting no change", "least_change_taken_as_resolved": "17%"}}}, "atoms_in_the_cell": {"B": 24, "La": 10, "O": 61, "Si": 2, "Ti": 3}, "density_g_per_cm3": 3.881, "youngs_modulus_gpa": 63.177, "mean_coordination": 4.718, "mean_bond_length_angstrom": 1.971, "formation_energy_ev_per_atom": -3.001, "static_dielectric_constant": 10.345, "refractive_index": 1.774, "tauc_gap_ev": 4.495, "bulk_modulus_gpa": 57.271, "shear_modulus_gpa": 24.001, "electronic_dielectric_constant": 3.08, "hse06_gap_between_levels_at_gamma_ev": 4.559, "failures": [], "structure_from_the_learned_potential": {"cubic_cell_side_angstrom": 10.647, "positions_angstrom": {"B": [[3.348, 0.012, 8.032], [1.045, 1.804, 0.467], [2.357, 9.195, 1.779], [2.568, 4.49, 3.362], [3.817, 8.835, 0.576], [7.423, 9.374, 9.799], [0.898, 8.467, 3.631], [8.884, 3.585, 0.904], [5.086, 9.306, 9.161], [9.781, 6.958, 2.737], [0.76, 10.532, 5.21], [3.933, 8.424, 7.208], [8.497, 4.19, 9.225], [6.982, 2.078, 4.158], [6.54, 6.535, 3.788], [9.299, 5.183, 5.717], [2.735, 1.026, 2.21], [4.552, 2.493, 1.441], [2.756, 5.259, 8.429], [0.837, 2.19, 5.349], [0.796, 7.147, 8.874], [7.011, 4.203, 5.395], [3.939, 3.592, 9.822], [6.575, 2.822, 1.724]], "La": [[7.71, 6.295, 0.571], [7.058, 7.014, 7.136], [6.543, 1.64, 9.154], [8.421, 9.189, 4.3], [4.261, 9.046, 4.162], [1.916, 6.272, 5.764], [0.292, 1.693, 8.363], [1.151, 5.004, 0.723], [3.863, 2.752, 6.371], [10.087, 9.385, 0.455]], "O": [[4.72, 3.128, 8.846], [0.28, 10.367, 6.508], [6.363, 3.122, 4.776], [5.403, 3.566, 2.101], [8.85, 8.69, 6.621], [1.671, 1.682, 1.671], [1.231, 2.914, 6.4], [4.734, 8.19, 8.293], [3.092, 4.421, 4.584], [4.974, 8.882, 10.549], [3.082, 4.733, 9.659], [7.665, 10.44, 0.018], [10.46, 7.466, 3.827], [3.781, 3.039, 0.409], [7.234, 2.083, 2.809], [6.401, 9.656, 2.786], [0.344, 7.084, 10.129], [7.363, 7.126, 4.664], [2.633, 1.145, 7.9], [2.691, 10.363, 2.611], [1.111, 8.616, 2.161], [6.249, 9.452, 5.814], [8.86, 10.566, 2.318], [3.161, 9.586, 7.148], [9.894, 5.662, 2.326], [1.285, 4.045, 3.056], [0.351, 0.783, 10.57], [6.921, 5.611, 2.824], [0.324, 9.723, 4.224], [8.626, 2.962, 8.665], [9.359, 4.35, 10.476], [0.48, 8.066, 7.887], [9.077, 5.9, 6.782], [3.261, 4.885, 7.271], [1.522, 1.01, 4.995], [3.613, 8.298, 1.849], [6.337, 4.965, 6.222], [5.392, 6.082, 0.673], [7.673, 5.217, 9.035], [2.067, 8.087, 4.318], [7.297, 0.929, 4.824], [8.369, 4.34, 5.02], [8.947, 7.804, 2.056], [1.09, 2.945, 10.345], [3.915, 7.554, 6.189], [8.092, 8.217, 9.906], [2.568, 9.431, 0.326], [10.514, 5.094, 5.048], [3.118, 5.165, 2.286], [5.177, 6.798, 3.671], [4.357, 10.546, 8.954], [7.509, 3.482, 0.862], [9.66, 3.167, 1.895], [1.715, 6.2, 8.371], [6.507, 9.639, 8.823], [5.981, 1.383, 7.042], [3.902, 1.701, 2.387], [10.345, 2.426, 4.606], [9.746, 10.212, 8.695], [4.598, 0.705, 5.043], [5.872, 1.738, 0.957]], "Si": [[5.995, 0.385, 5.782], [10.074, 9.262, 7.447]], "Ti": [[7.204, 0.213, 1.845], [5.006, 5.516, 2.222], [10.178, 3.923, 3.591]]}}, "structure_relaxed_by_dft": {"cubic_cell_side_angstrom": 10.651, "positions_angstrom": {"B": [[3.337, 0.016, 8.033], [0.945, 1.834, 0.532], [2.377, 9.211, 1.8], [2.545, 4.472, 3.338], [3.816, 8.863, 0.575], [7.429, 9.392, 9.808], [0.913, 8.46, 3.639], [8.87, 3.561, 0.863], [5.089, 9.337, 9.168], [9.791, 6.947, 2.725], [0.791, 10.545, 5.217], [3.937, 8.418, 7.224], [8.505, 4.201, 9.2], [6.996, 2.077, 4.163], [6.57, 6.526, 3.775], [9.352, 5.16, 5.686], [2.714, 1.025, 2.252], [4.519, 2.513, 1.468], [2.731, 5.238, 8.432], [0.817, 2.179, 5.334], [0.795, 7.167, 8.861], [7.037, 4.205, 5.392], [3.938, 3.593, 9.83], [6.562, 2.806, 1.714]], "La": [[7.731, 6.294, 0.558], [7.117, 7.005, 7.15], [6.525, 1.659, 9.179], [8.439, 9.193, 4.301], [4.281, 9.019, 4.193], [1.86, 6.277, 5.785], [0.285, 1.714, 8.394], [1.169, 5.057, 0.693], [3.843, 2.728, 6.347], [10.102, 9.425, 0.47]], "O": [[4.709, 3.121, 8.848], [0.285, 10.418, 6.513], [6.383, 3.121, 4.789], [5.407, 3.578, 2.099], [8.884, 8.708, 6.629], [1.59, 1.542, 1.698], [1.151, 2.896, 6.41], [4.758, 8.212, 8.303], [3.037, 4.387, 4.575], [4.979, 8.917, 10.56], [3.103, 4.754, 9.667], [7.692, 10.44, 0.041], [10.481, 7.447, 3.814], [3.775, 3.049, 0.413], [7.231, 2.081, 2.81], [6.402, 9.656, 2.798], [0.329, 7.147, 10.117], [7.401, 7.121, 4.643], [2.609, 1.145, 7.903], [2.77, 10.358, 2.642], [1.118, 8.654, 2.172], [6.26, 9.436, 5.823], [8.858, 10.579, 2.364], [3.161, 9.585, 7.152], [9.902, 5.651, 2.29], [1.282, 4.008, 2.972], [0.098, 0.928, 10.641], [6.935, 5.597, 2.802], [0.346, 9.702, 4.261], [8.617, 2.968, 8.648], [9.355, 4.348, 10.459], [0.527, 8.064, 7.835], [9.176, 5.882, 6.762], [3.173, 4.828, 7.261], [1.551, 1.018, 4.98], [3.615, 8.296, 1.839], [6.374, 4.989, 6.212], [5.403, 6.087, 0.659], [7.7, 5.251, 9.012], [2.084, 8.057, 4.312], [7.31, 0.922, 4.835], [8.397, 4.331, 5.008], [8.964, 7.806, 2.045], [1.12, 2.97, 10.417], [3.897, 7.53, 6.218], [8.068, 8.212, 9.897], [2.564, 9.475, 0.34], [10.55, 5.06, 4.981], [3.116, 5.182, 2.285], [5.205, 6.798, 3.663], [4.342, 10.567, 8.962], [7.491, 3.438, 0.809], [9.63, 3.132, 1.866], [1.687, 6.177, 8.399], [6.51, 9.696, 8.844], [5.988, 1.365, 7.058], [3.829, 1.789, 2.439], [10.358, 2.393, 4.535], [9.823, 10.192, 8.726], [4.617, 0.688, 5.04], [5.833, 1.715, 0.983]], "Si": [[6.01, 0.371, 5.794], [10.123, 9.28, 7.442]], "Ti": [[7.208, 0.211, 1.854], [5.006, 5.522, 2.212], [10.177, 3.883, 3.53]]}}, "run_times": ["melt and quench on the learned potential PET-MAD-S 1.6, 6 runs (100 to 103 atoms): 4,865 to 5,686 s each on 4 vCPUs (Intel Xeon).", "r²SCAN+rVV10 relaxation in VASP, 6 runs (100 to 103 atoms): 329 to 1,357 s each on 16 vCPUs (AMD EPYC, Intel Xeon).", "r²SCAN response to a field in VASP, 4 runs (100 to 103 atoms): 1,476 to 2,745 s each on 16 vCPUs (AMD EPYC).", "r²SCAN response to a field in VASP (again, by damped steps, as the Born charges had missed their sum rule) (103 atoms): 1,845 s on 16 vCPUs (AMD EPYC).", "r²SCAN+rVV10 force constants in VASP, 4 runs (100 to 103 atoms): 649 to 1,049 s each on 16 vCPUs (AMD EPYC).", "r²SCAN+rVV10 elastic constants in VASP, 6 runs (100 to 103 atoms): 1,065 to 3,236 s each on 16 vCPUs (AMD EPYC).", "HSE06 levels in VASP, 4 runs (100 to 103 atoms): 230 to 300 s each on 16 vCPUs (AMD EPYC).", "r²SCAN optical spectrum in VASP, 4 runs (100 to 103 atoms): 559 to 912 s each on 16 vCPUs (AMD EPYC, Intel Xeon)."]}